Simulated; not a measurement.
{"formula": "LaLu3S6", "space_group": "P2_1/m", "property": "effective masses", "method": {"name": "r²SCAN without spin–orbit coupling or phonons, as the bare bands' conductivity masses, averaged over each edge's carriers at 300 K", "program": "The DFT code and BoltzTraP2 26.3.1", "known_error": "In our tests against HSE06 with spin–orbit coupling, r²SCAN's mean masses were 8% off for the electrons of 12 semiconductors and 13% off for the holes of nine, which were mostly too light."}, "notes": ["A carrier's mass is the harmonic mean over directions.", "The distance to the next band is the least at one k-point, among the states within 0.1 eV of the edge.", "The remaining notes are on the crystal's structure and ground state.", "The gap in r²SCAN is typically 20 to 30% too narrow, by our tests."], "values": {"electron_mass_mₑ": 0.68, "electron_masses_by_direction_mₑ": {"along b": 0.42, "at 9° from [101]": 0.81, "at 11° from [10−1]": 1.3}, "electron_density_of_states_mass_mₑ": 0.75, "effective_density_of_conduction_states_at_300_K_per_cm3": 1.6e+19, "conduction_bottom_at": "Γ", "distance_to_the_next_conduction_band_eV": 0.65, "hole_mass_mₑ": 0.64, "hole_masses_by_direction_mₑ": {"at 4° from [10−1]": 0.32, "along b": 1.1, "at 6° from [101]": 1.6}, "hole_density_of_states_mass_mₑ": 0.79, "effective_density_of_valence_states_at_300_K_per_cm3": 1.8e+19, "valence_top_at": "Γ", "distance_to_the_next_valence_band_eV": 0.34}, "structure": {"cell": {"a": 10.967, "b": 3.946, "c": 11.205, "beta": 109.06}, "sites": [["La", "2e", 0.0523, 0.25, 0.1974], ["Lu", "2e", 0.1614, 0.25, 0.589], ["Lu", "2e", 0.4468, 0.25, 0.3343], ["Lu", "2e", 0.6783, 0.25, 0.0002], ["S", "2e", 0.1234, 0.25, 0.9639], ["S", "2e", 0.3915, 0.25, 0.5555], ["S", "2e", 0.4778, 0.25, 0.1114], ["S", "2e", 0.7267, 0.25, 0.7684], ["S", "2e", 0.7994, 0.25, 0.2513], ["S", "2e", 0.9183, 0.25, 0.5893]], "relaxed_in": "r²SCAN", "starting_structure": "a calculated one from the Materials Project"}, "ground_state": {"method": "r²SCAN", "program": "dft", "energy_above_hull_meV_per_atom": 0, "magnetic_order": "none"}, "run_times": {"this_property": ["r²SCAN single point with band energies, 6 runs (20 atoms, 24 k-points): from 14 s (bands at 39 k-points) to 53 s (bands at 260 k-points) on 16 vCPUs (AMD EPYC), summing to 3.3 min.", "BoltzTraP2, band interpolation and Boltzmann transport (20 atoms, 4 bands, 592 irreducible k-points): 13 s on 4 vCPUs (AMD EPYC).", "Together these used 54 vCPU-minutes."]}}